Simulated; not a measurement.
{"series": "Mn on Si in 4H-SiC", "what_changes": "the dopant's concentration, and with it the shape of its ordered array", "about": "These values are gathered from the members' own records, and the series may have further members that aren't given here. A pair of members is compared in the methods that have both. The methods disagree on it if two put it in opposite orders, each by more than any stated margin, and it's otherwise too close to tell if one is within that margin. Signs are counted likewise. A percentage is null where the mean size is within the margin. Agreement between methods doesn't show that they're right.", "quantities": [{"quantity": "free electrons for each dopant, with holes negative", "methods_and_checks": ["Plane-wave PAW calculations in VASP 6.6.1 (our patched build) of ordered supercells with the undoped lattice, on r²SCAN's structures (with rVV10 in a layered host), with no spin–orbit coupling. Our own script unfolds their bands onto the host's."], "members": [{"member": "1.56% of the Si sites (7.6×10²⁰ cm⁻³)", "note": "It takes the site Si 2a, beside 4 C (quasi-cubic). Another site or form lies close, and the other methods might prefer it. In HSE06, r²SCAN, TASK and LAK it has a moment. In r²SCAN and LAK a band edge isn't well defined.", "HSE06": 0.0, "r²SCAN": 0.0, "TASK": 0.0, "LAK": 0.0}, {"member": "2.78% of the Si sites (1.3×10²¹ cm⁻³)", "note": "It takes the site Si 2a, beside 4 C (quasi-cubic). Another site or form lies close, and the other methods might prefer it. In HSE06, r²SCAN, TASK and LAK it has a moment. In LAK a band edge isn't well defined.", "HSE06": 0.0, "r²SCAN": 0.0, "TASK": 0.0, "LAK": 0.0}, {"member": "6.25% of the Si sites (3.0×10²¹ cm⁻³)", "note": "It takes the site Si 2a, beside 4 C (quasi-cubic). Another site or form lies close, and the other methods might prefer it. In HSE06, r²SCAN, TASK and LAK it has a moment. In HSE06, r²SCAN, TASK and LAK a band edge isn't well defined.", "HSE06": 0.0, "r²SCAN": 0.0, "TASK": 0.0, "LAK": 0.0}], "agreement": {"margin": 0.15, "all methods": {"on_each_member's_sign": {"agree": 0, "disagree": 0, "too_close_to_tell": 3}, "on_each_pair's_order": {"agree": 0, "disagree": 0, "too_close_to_tell": 3}}, "r²SCAN against HSE06": {"on_each_member's_sign": {"agree": 0, "disagree": 0, "too_close_to_tell": 3}, "on_each_pair's_order": {"agree": 0, "disagree": 0, "too_close_to_tell": 3}, "mean_difference": 0.0, "mean_absolute_difference_as_percent_of_the_mean_size": null, "mean_absolute_difference_in_changes_between_members_as_percent_of_their_mean_size": null}, "TASK against HSE06": {"on_each_member's_sign": {"agree": 0, "disagree": 0, "too_close_to_tell": 3}, "on_each_pair's_order": {"agree": 0, "disagree": 0, "too_close_to_tell": 3}, "mean_difference": 0.0, "mean_absolute_difference_as_percent_of_the_mean_size": null, "mean_absolute_difference_in_changes_between_members_as_percent_of_their_mean_size": null}, "LAK against HSE06": {"on_each_member's_sign": {"agree": 0, "disagree": 0, "too_close_to_tell": 3}, "on_each_pair's_order": {"agree": 0, "disagree": 0, "too_close_to_tell": 3}, "mean_difference": 0.0, "mean_absolute_difference_as_percent_of_the_mean_size": null, "mean_absolute_difference_in_changes_between_members_as_percent_of_their_mean_size": null}}}, {"quantity": "the change in the gap between the host's band edges, at the undoped lattice, in eV", "methods_and_checks": ["Plane-wave PAW calculations in VASP 6.6.1 (our patched build) of ordered supercells with the undoped lattice, on r²SCAN's structures (with rVV10 in a layered host), with no spin–orbit coupling. Our own script unfolds their bands onto the host's. None of these functionals has the carriers' dynamical screening, which narrows a real doped crystal's gap, and only the hybrid has part of their exchange. The gap's narrowing by carriers missed our check: for Si in β-Ga₂O₃ and Zn in GaAs, HSE06 gave only about 12% of that inferred from measurements, and the meta-GGAs about 5%. For 11 isovalent dopants in tetrahedral hosts and In₂O₃, HSE06's change of gap, with the lattice free, always had the measured sign, and a median error of 0.02 eV, or 18% (15 to 34% in the meta-GGAs). It missed our check on the differences between one host's dopants. The array's shape matters. For 147 dopants in two shapes of cell, scaled to one concentration, r²SCAN's change of gap differed by a median of 0.012 eV (28% of it), and for one in ten by over 0.04 eV, or more than its own size. The edges are the host's own, at Γ and at M, and each is the mean of any states that the dopant splits, at one k-point of the cell. Its own states, a split-off one or another valley may lie further into the gap."], "members": [{"member": "1.56% of the Si sites (7.6×10²⁰ cm⁻³)", "note": "It takes the site Si 2a, beside 4 C (quasi-cubic). Another site or form lies close, and the other methods might prefer it. In HSE06, r²SCAN, TASK and LAK it has a moment. In r²SCAN and LAK a band edge isn't well defined.", "HSE06": 0.073, "TASK": 0.064}, {"member": "2.78% of the Si sites (1.3×10²¹ cm⁻³)", "note": "It takes the site Si 2a, beside 4 C (quasi-cubic). Another site or form lies close, and the other methods might prefer it. In HSE06, r²SCAN, TASK and LAK it has a moment. In LAK a band edge isn't well defined.", "HSE06": 0.145, "r²SCAN": 0.081, "TASK": 0.138}, {"member": "6.25% of the Si sites (3.0×10²¹ cm⁻³)", "note": "It takes the site Si 2a, beside 4 C (quasi-cubic). Another site or form lies close, and the other methods might prefer it. In HSE06, r²SCAN, TASK and LAK it has a moment. In HSE06, r²SCAN, TASK and LAK a band edge isn't well defined."}], "agreement": {"margin": 0.01, "all methods": {"on_each_member's_sign": {"agree": 2, "disagree": 0}, "on_each_pair's_order": {"agree": 1, "disagree": 0}}, "TASK against HSE06": {"on_each_member's_sign": {"agree": 2, "disagree": 0}, "on_each_pair's_order": {"agree": 1, "disagree": 0}, "mean_difference": -0.008, "mean_absolute_difference_as_percent_of_the_mean_size": 7.3, "mean_absolute_difference_in_changes_between_members_as_percent_of_their_mean_size": 2.8}}}, {"quantity": "the change in the gap once the lattice is free, in eV", "methods_and_checks": ["Plane-wave PAW calculations in VASP 6.6.1 (our patched build) of ordered supercells with the undoped lattice, on r²SCAN's structures (with rVV10 in a layered host), with no spin–orbit coupling. Our own script unfolds their bands onto the host's. None of these functionals has the carriers' dynamical screening, which narrows a real doped crystal's gap, and only the hybrid has part of their exchange. The gap's narrowing by carriers missed our check: for Si in β-Ga₂O₃ and Zn in GaAs, HSE06 gave only about 12% of that inferred from measurements, and the meta-GGAs about 5%. For 11 isovalent dopants in tetrahedral hosts and In₂O₃, HSE06's change of gap, with the lattice free, always had the measured sign, and a median error of 0.02 eV, or 18% (15 to 34% in the meta-GGAs). It missed our check on the differences between one host's dopants. The array's shape matters. For 147 dopants in two shapes of cell, scaled to one concentration, r²SCAN's change of gap differed by a median of 0.012 eV (28% of it), and for one in ten by over 0.04 eV, or more than its own size. The edges are the host's own, at Γ and at M, and each is the mean of any states that the dopant splits, at one k-point of the cell. Its own states, a split-off one or another valley may lie further into the gap. To that is added the undoped host's change of gap, in r²SCAN, under the strain that would free the doped cell."], "members": [{"member": "1.56% of the Si sites (7.6×10²⁰ cm⁻³)", "note": "It takes the site Si 2a, beside 4 C (quasi-cubic). Another site or form lies close, and the other methods might prefer it. In HSE06, r²SCAN, TASK and LAK it has a moment. In r²SCAN and LAK a band edge isn't well defined.", "HSE06": 0.079, "TASK": 0.07}, {"member": "2.78% of the Si sites (1.3×10²¹ cm⁻³)", "note": "It takes the site Si 2a, beside 4 C (quasi-cubic). Another site or form lies close, and the other methods might prefer it. In HSE06, r²SCAN, TASK and LAK it has a moment. In LAK a band edge isn't well defined.", "HSE06": 0.154, "r²SCAN": 0.09, "TASK": 0.146}, {"member": "6.25% of the Si sites (3.0×10²¹ cm⁻³)", "note": "It takes the site Si 2a, beside 4 C (quasi-cubic). Another site or form lies close, and the other methods might prefer it. In HSE06, r²SCAN, TASK and LAK it has a moment. In HSE06, r²SCAN, TASK and LAK a band edge isn't well defined."}], "agreement": {"margin": 0.01, "all methods": {"on_each_member's_sign": {"agree": 2, "disagree": 0}, "on_each_pair's_order": {"agree": 1, "disagree": 0}}, "TASK against HSE06": {"on_each_member's_sign": {"agree": 2, "disagree": 0}, "on_each_pair's_order": {"agree": 1, "disagree": 0}, "mean_difference": -0.0085, "mean_absolute_difference_as_percent_of_the_mean_size": 7.3, "mean_absolute_difference_in_changes_between_members_as_percent_of_their_mean_size": 1.3}}}, {"quantity": "the lattice's mean linear strain over the dopants' density, in Å³", "methods_and_checks": ["r²SCAN in VASP 6.6.1 (our patched build): the stress of an ordered supercell, relaxed at the undoped lattice, over the host's stiffness. Against measured lattices, for 17 dopants in Si, Ge, diamond, GaAs, GaSb and two oxides, the median error in the strain over the dopants' density was 0.25 Å³, or 9%, with every sign right, which passed our check. In those oxides, Nb's in SrTiO₃ was 1% too large, and Sn's in In₂O₃ 37% too small. It has no layered host."], "members": [{"member": "1.56% of the Si sites (7.6×10²⁰ cm⁻³)", "note": "It takes the site Si 2a, beside 4 C (quasi-cubic). Another site or form lies close, and the other methods might prefer it. In HSE06, r²SCAN, TASK and LAK it has a moment. In r²SCAN and LAK a band edge isn't well defined.", "r²SCAN": 1.0}, {"member": "2.78% of the Si sites (1.3×10²¹ cm⁻³)", "note": "It takes the site Si 2a, beside 4 C (quasi-cubic). Another site or form lies close, and the other methods might prefer it. In HSE06, r²SCAN, TASK and LAK it has a moment. In LAK a band edge isn't well defined.", "r²SCAN": 1.0}, {"member": "6.25% of the Si sites (3.0×10²¹ cm⁻³)", "note": "It takes the site Si 2a, beside 4 C (quasi-cubic). Another site or form lies close, and the other methods might prefer it. In HSE06, r²SCAN, TASK and LAK it has a moment. In HSE06, r²SCAN, TASK and LAK a band edge isn't well defined.", "r²SCAN": 0.99}]}]}